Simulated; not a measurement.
{"formula": "Cr3Ir", "space_group": "Pm-3n", "property": "relaxed structure and formation energy", "method": {"name": "r²SCAN", "program": "dft", "known_error": "On magnetic metals in our tests, it missed measured formation enthalpies by 0.08 eV per atom and volumes by 2% on average."}, "notes": ["A learned potential took the relaxation's first steps, and DFT finished it. No distortion of lower symmetry was looked for, except any that an order of spins or orbitals brings, so the crystal may be unstable against one.", "The values with spin–orbit coupling rest on a further run, with no atom moved and the spins started along c. All the others leave it out.", "The hull is built from a list of measured and predicted phases of these elements, in the same method. Most of those were relaxed by a learned potential and then loosely by DFT, which in a few left the potential's cell as it was.", "In our tests the cohesive energies of 22 transition metals missed by 0.4 eV per atom on average, and a compound carries its elements' errors in proportion.", "The states at the Fermi level are averaged over about 0.1 eV.", "The formation energy is relative to antiferromagnetic bcc Cr and fcc Ir.", "A real form can lie above another if it is made at high pressure or temperature. DFT can also misrank two forms, as r²SCAN puts rutile above anatase, and hcp Co above bcc.", "r²SCAN puts the magnetic metals Cr, Fe and Co too low in energy beside many of their compounds, so one that has been made can seem unstable, most of all where that element is among its competing phases. In our tests, the formation energies of CoSb, Co₂P, Zr₂Co, HfCo₂, FeGe, FeSi and Cr₃Si lay about 0.1 to 0.2 eV per atom above measured ones, but those of Pt's alloys with Cr or Fe (CrPt₃, FePt, FePt₃ and Fe₃Pt) lay about as far below.", "r²SCAN can give a metal moments that are too large, or that the real one lacks, and can choose the wrong order."], "caution": "Some of these results are doubtful; see the notes after them.", "values": {"formation_energy_eV_per_atom": -0.036, "energy_above_hull_meV_per_atom": 89, "cohesive_energy_eV_per_atom": 4.43, "band_gap_eV": 0.0, "states_at_fermi_level_per_eV_per_atom": 0.94, "unenhanced_sommerfeld_coefficient_mJ_per_K2_per_mol_of_atoms": 2.22, "density_g_per_cm3": 11.03, "volume_Å3_per_atom": 13.11, "magnetic_order": "antiferromagnetic", "kind_of_order_is_decided_in_this_method": true, "net_moment_μB_per_formula_unit": 0.0, "formation_energy_with_spin_orbit_eV_per_atom": -0.044, "band_gap_with_spin_orbit_eV": 0.0, "states_at_fermi_level_with_spin_orbit_per_eV_per_atom": 0.92, "dimensions_of_bonding": 3, "is_polar": false, "nearest_neighbours_Å": {"Cr–Cr": 2.36, "Cr–Ir": 2.64}, "neighbours": {"Cr": "10 Cr (2 at 2.36 and 8 at 2.89 Å) and 4 Ir at 2.64 Å", "Ir": "12 Cr at 2.64 Å [icosahedron]"}, "lowest_mixture_of_other_formulas": [{"formula": "CrIr", "space_group": "Pmma", "share_of_atoms": 0.5, "formation_energy_eV_per_atom": -0.249, "structure_is_by_analogy": true}, {"formula": "Cr", "share_of_atoms": 0.5}], "energy_above_that_mixture_meV_per_atom": 89}, "measured": ["Measured at an unlisted temperature: a = 4.685 Å (Flükiger et al., Journal of Physics and Chemistry of Solids 32, 459, 1971; COD 1524369). The relaxed volume is 2.0% larger.", "Measured: band gap 0 eV (a metal, no gap).", "Measured: volume 12.85 Å³/atom (diffraction).", "Measured: volume 12.71 Å³/atom (diffraction)."], "structure": {"cell": {"a": 4.716}, "sites": [["Cr", "6c", 0.25, 0, 0.5], ["Ir", "2a", 0, 0, 0]], "relaxed_in": "r²SCAN", "before_relaxation": {"source": "a measured one from the Crystallography Open Database", "space_group": "Pm-3n", "cell": {"a": 4.685}, "sites": [["Cr", "6c", 0.25, 0, 0.5], ["Ir", "2a", 0, 0, 0]]}}, "notes_on_the_results": {"notes": ["Another structure of this formula, one built by analogy with a form of Mn₃Ir, in space group Cmcm, lies 7 meV per atom below the crystal. That structure has a formation energy of −0.043 eV per atom and 13.5 Å³ per atom, and is listed with 8 atoms in its primitive cell. On its own mesh of k-points, that structure's gap is zero in r²SCAN (a full calculation may find another magnetic order).", "The relaxed crystal is itself among the listed phases, one from the Materials Project, and the Materials Project or the COD lists a sample in its space group.", "In its magnetic order, a distortion strains the crystal by up to 1.2%, which is averaged out in the structure that is given."]}, "run_times": {"relaxation_and_ground_state": ["r²SCAN single point, 33 runs (8 atoms): from 4 s (500 k-points, light settings) to 90 s (864 k-points, spin-polarised) on 4 vCPUs (AMD EPYC), summing to 18 min.", "r²SCAN single point, 8 runs (spin-polarised): from 13 s (16 atoms, 6×6×6 k-mesh, light settings) to 1.7 min (16 atoms, 250 k-points, light settings) on 16 vCPUs, summing to 6.1 min.", "r²SCAN relaxation, 7 runs (spin-polarised): from 47 s (8 atoms, 500 k-points, 4 steps) to 80 s (16 atoms, 6×6×6 k-mesh, 9 steps) on 16 vCPUs, summing to 6.9 min.", "r²SCAN single point with band energies (8 atoms, 864 k-points, bands at 213 k-points, spin-polarised): 64 s on 16 vCPUs (Intel Xeon).", "r²SCAN single point with density of states (8 atoms, 6×6×6 k-mesh, 12×12×12 k-mesh for the density of states, spin-polarised): 18 s on 16 vCPUs (AMD EPYC).", "r²SCAN+SOC single point with density of states (8 atoms, 6×6×6 k-mesh, 12×12×12 k-mesh for the density of states): 6.7 min on 16 vCPUs (Intel Xeon).", "Together these used 6.9 vCPU-hours."]}}